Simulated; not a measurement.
{"step": "CH3N(CH3)CH2C(CH3)O* + O* → CH3N(CH3)CH2C(CH2)O* + OH*", "face": "Cu(111)", "about": "Part of a network of reactions for the thermal atomic layer deposition of Cu on itself. The slab was cut from the crystal at rev-vdW-DF2's lattice (a = 3.608 Å), and is 6.2 Å thick, with its lowest 50% of atoms held. In rev-vdW-DF2's tests of this slab with Cl, CO and an adatom, a finer k-mesh than the energies' moved an energy of adsorption by up to 0.02 eV (1.4%), a wider cell (where the site was the same) by 0.03 eV (2.2%), and more held layers by 0.04 eV (3.0%), where the percentages are of those energies' mean size.", "method": "Plane-wave PAW DFT in our DFT code. rev-vdW-DF2 made the structures and vibrations, from starts that learned potentials proposed, and r²SCAN+rVV10, optB88-vdW and RPBE are single points on those structures. optB88-vdW is close kin to rev-vdW-DF2, so their agreement shows little, and RPBE has no dispersion, so it binds large fragments too weakly. A star marks what is adsorbed. Each fragment is alone in its cell on a clean face, where a film that grows is crowded and rough. Energies are electronic, with no zero-point energy unless they say so. The slab is Cu64, with its lowest 32 atoms held, in a cell of 0.90 nm² by 25 Å, with a dipole correction. Its k-mesh is 2×2 shifted for structures and 4×4 shifted for energies, which are extrapolated from a Gaussian smearing of 0.2 eV. Each energy had a search for lower electronic states. rev-vdW-DF2's also tested for a magnet, and the other methods have spin only where it found one. Wavenumbers are with the slab held still, so by the reduced mass the stretch of a bond to one of its atoms is too low, by up to about half where that atom is much the lighter. Reactants and products are each at their lowest found, and apart, from runs that aren't among those timed here. Atoms count as bonded within 1.22 times the sum of their covalent radii plus 0.1 Å, and hollows of different stacking aren't told apart.", "search": "The learned potential PET-MAD began 18 scans and 40 guesses with the bonds half made, and refined the lowest, which it also tried at 24 other places. Another learned potential climbed from 32 copies of the lowest tops. DFT tried 3 of the lowest paths, and a lower one may exist. Moves between sites and conformers are taken to be faster than the step. One calculator jumped between all these structures, which is the likely cause of any warning on its trajectory's energy.", "known_errors": ["Against 15 barriers of small molecules on Ru, Rh, Ir and NiAl, derived from measurements (three are those of functionals that match molecular beams, one of them RPBE), the mean absolute error was 0.41 eV (46% of the mean size) in rev-vdW-DF2, 0.50 (55%) in r²SCAN+rVV10, 0.35 (39%) in optB88-vdW and 0.16 (18%) in RPBE. On average rev-vdW-DF2 put the 7 from the gas 0.56 eV (77%) too low, the 5 splittings on the surface 0.29 eV (31%) too low and the 3 recombinations 0.28 eV (22%) too high. In rev-vdW-DF2, 29 differences between them of over 0.2 eV (0.87 on average) were 58% off, and 86% had the right sign. So rev-vdW-DF2 missed our pass mark (0.2 eV and 25%, with differences under 50% off and 85% right in sign). RPBE met it. Trends between faces are barely tested. No measured case had a halogen, a precursor or a large ligand, or was on Mo or a silicide.", "A random 162 steps were searched again on PET-MAD alone, about three times as hard and from another seed. In rev-vdW-DF2 its top was over 0.1 eV lower (about 14% of a typical barrier) in 24, and that much higher in 11. Only 10 of the lower ones were converged saddles that lead to the products, and those were at most 0.5 eV lower.", "As a test of the program alone, VASP made r²SCAN+rVV10 single points on the same structures for 1099 steps of smaller fragments without spin. Its barriers differed from our DFT code's by a mean 0.004 eV (0.6% of their mean size), and by at most 0.03."], "outcome": "The top is a saddle that was converged on DFT's forces, with a negative curvature along its mode. DFT relaxations from its two sides gave the structures before and after it. Those could stop at 0.05 eV/Å, so either may be a shelf and no true minimum.", "top_above_the_reactants_eV": {"rev-vdW-DF2": 0.15, "r²SCAN+rVV10": 0.11, "optB88-vdW": 0.18, "RPBE": 0.36, "range": "0.25 eV, 125% of their mean size (0.07 eV without RPBE)"}, "reaction_energy_eV": {"rev-vdW-DF2": -0.37, "r²SCAN+rVV10": -0.63, "optB88-vdW": -0.28, "RPBE": 0.1, "range": "0.73 eV, 212% of their mean size (0.35 eV without RPBE)", "signs": "differ, but only by RPBE's"}, "rates": {"about": "By transition-state theory, at kT/h over the highest in free energy of the top and the two sides, with no tunnelling, diffusion or count of equivalent paths. Where two fragments meet, a constant is per site, and is to be multiplied by both coverages. The adsorbate's atoms vibrate harmonically on a rigid slab, with imaginary modes and those under 50 cm⁻¹ raised to that, which understates the entropy of what is loosely bound.", "°C": [200, 300, 400], "forward": {"rev-vdW-DF2_zero_point_change_to_the_top_eV": -0.11, "rev-vdW-DF2_prefactor_over_the_top_at_300_°C_per_s": "4.1e+11", "log10_rate_constant_per_s": {"rev-vdW-DF2": [11.2, 11.3, 11.3], "r²SCAN+rVV10": [11.6, 11.6, 11.6], "optB88-vdW": [10.9, 11.0, 11.1], "RPBE": [8.9, 9.4, 9.7], "range": [2.7, 2.2, 1.9], "range_without_RPBE": [0.7, 0.6, 0.5]}}, "backward": {"rev-vdW-DF2_zero_point_change_to_the_top_eV": -0.1, "rev-vdW-DF2_prefactor_over_the_top_at_300_°C_per_s": "4.3e+12", "log10_rate_constant_per_s": {"rev-vdW-DF2": [8.1, 8.9, 9.5], "r²SCAN+rVV10": [5.8, 7.0, 7.8], "optB88-vdW": [8.7, 9.4, 9.9], "RPBE": [10.9, 11.2, 11.4], "range": [5.1, 4.2, 3.6], "range_without_RPBE": [2.9, 2.4, 2.1]}}}, "in_rev-vdW-DF2": {"apart": {"CH3N(CH3)CH2C(CH3)O*": "no bond to the slab", "O*": "O to 3 Cu", "CH3N(CH3)CH2C(CH2)O*": "C to 1 Cu (×2); O to 1 Cu; N to 1 Cu", "OH*": "O to 3 Cu"}, "along_the_path": {"before": {"eV_against_the_top_on_the_structures_mesh": -0.4, "parting_C1–H3_Å": 1.1, "forming_H3–O19_Å": 2.93, "bonded": "O to 1 Cu; O to 3 Cu"}, "top": {"eV_against_the_top_on_the_structures_mesh": 0.0, "parting_C1–H3_Å": 1.38, "forming_H3–O19_Å": 1.24, "bonded": "O to 1 Cu; N to 1 Cu; O to 3 Cu"}, "after": {"eV_against_the_top_on_the_structures_mesh": -0.18, "parting_C1–H3_Å": 2.08, "forming_H3–O19_Å": 1.0, "bonded": "O to 1 Cu; N to 1 Cu; O to 3 Cu"}}, "at_the_top": {"bonds_to_the_slab_Å": {"O6–Cu(s)": [2.03], "N10–Cu(s)": [2.31], "O19–Cu(s)": [1.94, 1.96, 1.97]}, "own_bonds_Å": {"C1–H3": 1.38, "C1–C5": 1.41, "C5–O6": 1.27, "C5–C7": 1.53, "C7–N10": 1.47, "N10–C11": 1.48, "N10–C15": 1.48, "H3–O19": 1.24}, "bader_charge_e": -1.06, "bader_charges_e": {"C1": -0.18, "C5": 0.8, "O6": -1.16, "C7": 0.29, "N10": -0.93, "C11": 0.28, "C15": 0.29, "O19": -1.06}, "work_function_eV": {"clean": 5.02, "with_it": 3.91}, "d_band_centre_of_the_bonded_atoms_when_clean_eV": -2.44, "largest_move_of_a_slab_atom_Å": 0.24, "wavenumbers_cm-1": "1088i 55 67 75 117 142 187 211 236 261 285 298 314 341 352 361 439 469 539 591 596 642 816 854 867 957 995 1005 1020 1078 1127 1148 1221 1228 1251 1264 1294 1337 1378 1390 1410 1417 1422 1430 1439 1452 1541 2848 2869 2874 2948 2962 2976 3004 3019 3046 3104", "structure_Å": "C1 0.00 0.00 3.47; H2 0.28 0.62 4.32; H3 0.60 0.56 2.36; H4 0.40 -1.02 3.46; C5 -1.29 0.18 2.92; O6 -1.83 -0.65 2.12; C7 -1.97 1.51 3.21; H8 -2.11 1.59 4.31; H9 -1.26 2.31 2.92; N10 -3.24 1.78 2.53; C11 -4.28 0.83 3.01; H12 -4.37 0.89 4.11; H13 -4.01 -0.19 2.72; H14 -5.25 1.10 2.55; C15 -3.67 3.14 2.91; H16 -3.78 3.22 4.01; H17 -4.63 3.38 2.44; H18 -2.92 3.87 2.58; O19 0.92 0.93 1.22; Cu(s) -1.74 -0.55 0.09; Cu(s) -3.01 1.72 0.23; Cu(s) 0.88 -0.60 0.01; Cu(s) -0.45 1.74 0.05; Cu(s) 2.23 1.75 0.06"}}, "notes_on_the_results": {"doubts": ["The minimum just before the top, with the reactants side by side, lies 0.23 eV below them apart, so the barrier from there is that much higher."]}, "run_times": ["a search for a fragment's poses with the learned potential PET-MAD (82 atoms): 953 s on 16 vCPUs (Intel Xeon).", "a search for a step's saddles with the learned potential PET-MAD (83 atoms): 1,006 s on 16 vCPUs (Intel Xeon).", "rev-vdW-DF2 search for a saddle and its ends in our DFT code, with the learned potential PET-MAD choosing the steps (83 atoms): 602 s on 16 vCPUs (AMD EPYC).", "rev-vdW-DF2 relaxation of a slab in our DFT code (64 atoms): 33 s on 16 vCPUs (AMD EPYC).", "rev-vdW-DF2 single point on a slab in our DFT code, with a search for lower electronic states, 3 runs (64 to 83 atoms): 22 to 937 s each on 16 vCPUs (AMD EPYC, Intel Xeon).", "r²SCAN+rVV10 single point on a slab in our DFT code, with a search for lower electronic states, 2 runs (64 to 83 atoms): 190 to 210 s each on 16 vCPUs (AMD EPYC).", "optB88-vdW single point on a slab in our DFT code, with a search for lower electronic states, 2 runs (64 to 83 atoms): 71 to 73 s each on 16 vCPUs (AMD EPYC, Intel Xeon).", "RPBE single point on a slab in our DFT code, with a search for lower electronic states, 2 runs (64 to 83 atoms): 50 to 140 s each on 16 vCPUs (AMD EPYC, Intel Xeon).", "searches for saddles and their ends with a learned potential, and not DFT (83 atoms): 24 s on one shared H100.", "rev-vdW-DF2 force constants of an adsorbate by finite differences in our DFT code, 4 runs (83 atoms): 644 to 1,656 s each on 16 vCPUs (AMD EPYC, Intel Xeon)."]}